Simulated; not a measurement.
{"formula": "SrRhPtGa2", "space_group": "P4/nmm", "property": "optical response and colour of a metal", "method": {"name": "r²SCAN", "program": "dft", "known_error": "In our tests on 21 metals, its reflectance near 633 nm missed the measured one by 4 percentage points in the median, but by 19 to 28 in copper, TiN and AuAl₂, and in an earlier test by 38 in VN."}, "notes": ["The spectrum is that of independent particles, without local fields or spin–orbit coupling. The free electrons' damping isn't calculated, but taken as 0.1 eV. The transitions between bands are smeared by 0.1 eV, and their lifetimes, which would smooth peaks and dips, are left out.", "A reflectance is a flat surface's at normal incidence, and the colour is that of its mirror reflection in daylight. They and ε are means over polarisations. The film is free-standing and has that mean ε, and the sunlight is AM1.5G. The sphere is far smaller than the wavelength, and a value for a range is a mean over photon energy.", "The lowest plasmon is taken as the first energy at which ε₁ rises through zero with an ε₂ under 2, or under 5 if that zero is sharp. The strongest peak of energy loss can lie far higher. Over 8 eV ε₁ often grazes zero, so the plasmon can be many eV wide, and another zero could have counted. Its energy hasn't been tested against measurement."], "structure": {"origin_choice": 2, "cell": {"a": 4.374, "c": 10.12}, "sites": [["Sr", "2c", 0.25, 0.25, 0.2394], ["Rh", "2a", 0.75, 0.25, 0], ["Pt", "2c", 0.25, 0.25, 0.629], ["Ga", "2b", 0.75, 0.25, 0.5], ["Ga", "2c", 0.25, 0.25, 0.8836]], "relaxed_in": "r²SCAN", "starting_structure": "a calculated one from the Open Quantum Materials Database"}, "values": {"unscreened_plasma_energy_of_free_electrons_eV": 4.42, "least_unscreened_plasma_energy_over_polarisations_eV": 3.15, "polarisation_of_plasmon_and_onset": "across c", "lowest_plasmon_eV": 12.6, "interband_onset_eV": null, "reflectance_percent": {"450 nm": 53, "550 nm": 63, "633 nm": 64, "650 nm": 64}, "permittivity_at_633_nm": {"ε1": -9.3, "ε2": 21}, "interband_ε2": {"0.5 eV": 61, "0.75 eV": 37, "1 eV": 23, "1.25 eV": 25, "1.5 eV": 30, "2 eV": 20, "3 eV": 8.2, "5 eV": 4.9}, "plasmonic_quality_−ε1/ε2_at_633_nm": 0.44, "colour_CIELAB": {"L*": 83, "a*": -3, "b*": 8, "C*": 8}, "sunlight_absorbed_by_an_opaque_piece_percent": 38, "daylight_through_a_10_nm_film_percent": 26, "width_of_hyperbolic_range_eV": 0.0, "absorption_of_a_small_sphere_in_water_um2_per_um3": {"400 to 700 nm": 22, "700 to 1350 nm": 5.3}, "mean_interband_ε2_from_800_to_2500_nm": 33}, "ground_state": {"method": "r²SCAN", "program": "dft", "energy_above_hull_meV_per_atom": 0, "magnetic_order": "none"}, "notes_on_the_results": {"notes": ["The free electrons' plasma energy is 4.42 eV (4.9 across c and 3.1 along c). The plasmon is given for light polarised across c, where the crystal conducts best. That polarisation's ε₁ first rises through zero at 1.25 eV, but with an ε₂ of 22 that is too damped to count as a plasmon. The lowest zero that is sharp, or has little loss, is the plasmon at 12.60 eV.", "Up to 8 eV, the mean ε₂ of the transitions between bands has a local peak of 32 at 1.4 eV. For light polarised across c, the ε₂ of the transitions between bands is already over 1 at 0.3 eV, the lowest energy that is looked at, so no onset is given. A clear window, in which it stays under 1 just above the plasmon, is looked for only where the plasmon lies under 5 eV.", "The absorption of a small sphere of it in water has no strong, clear peak between 0.5 and 5 eV, but rises to 73 μm² per μm³ by 5 eV. The sphere's plasmon needs ε₁ near −3.5 and a small ε₂.", "From 5.39 eV to 6.25 eV, ε₁ is negative for one polarisation and positive for another, and that is the widest of several such stretches. But to count as hyperbolic it has to be larger in size than ε₂ in both, and no such range is 0.05 eV wide. Within that stretch it comes nearest at 5.83 eV, where ε is 0.78 + 3.2i across c and −0.93 + 4.0i along c."]}, "run_times": {"this_property": ["r²SCAN single point with independent-particle optics (10 atoms, 294 k-points, 147-point k-mesh for the optics, 161 bands, k·p interpolation between the k-points): 78 s on 4 vCPUs (AMD EPYC)."]}}